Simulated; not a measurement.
{"series": "Monolayers of SnS's type, with X and S above, Ge and S below", "what_changes": "the element X", "about": "These values are gathered from the members' own records, and the series may have further members that aren't given here. A pair of members is compared in the methods that have both. The methods disagree on it if two put it in opposite orders, each by more than any stated margin, and it's otherwise too close to tell if one is within that margin. Signs are counted likewise. A percentage is null where the mean size is within the margin. Agreement between methods doesn't show that they're right.", "quantities": [{"quantity": "the size of the polarisation along x, in pC/m", "methods_and_checks": ["Plane-wave PAW DFT in VASP, for free-standing layers with static nuclei, each in its method's own structure. Any values in HSE06 or the RPA are instead single points on the r²SCAN+rVV10 structures. Each layer's type of structure is assumed, and it may never have been made in that form. The layer has two puckered planes, in a rectangular cell of 4 atoms. Its polar shift is the metals' along x (armchair), against the chalcogens that they face across the layer. The barrier is the top of the path over the polar form, with that form's lattice held. A free lattice could instead turn its polar axis by way of the form with the shift along the diagonal, which lies far lower. Polarisations, energies and gaps weren't checked against measurements. r²SCAN+rVV10's polar displacements are 21% off those measured in bulk crystals."], "members": [{"member": "GeS", "r²SCAN+rVV10": 548.0, "r²SCAN": 557.0, "PBEsol": 366.0, "LDA": 357.0, "HSE06": 545.0}, {"member": "SiGeS₂ (Si and S above, Ge and S below)", "note": "In r²SCAN+rVV10, r²SCAN, PBEsol and LDA another form lies lower. Its own record lists a doubt.", "r²SCAN+rVV10": 604.0, "r²SCAN": 607.0, "PBEsol": 565.0, "LDA": 554.0, "HSE06": 603.0}], "agreement": {"margin": 2.0, "all methods": {"on_each_member's_sign": {"agree": 2, "disagree": 0}, "on_each_pair's_order": {"agree": 1, "disagree": 0}}, "r²SCAN against r²SCAN+rVV10": {"on_each_member's_sign": {"agree": 2, "disagree": 0}, "on_each_pair's_order": {"agree": 1, "disagree": 0}, "mean_difference": 6.0, "mean_absolute_difference_as_percent_of_the_mean_size": 1.0, "mean_absolute_difference_in_changes_between_members_as_percent_of_their_mean_size": 10.7}, "PBEsol against r²SCAN+rVV10": {"on_each_member's_sign": {"agree": 2, "disagree": 0}, "on_each_pair's_order": {"agree": 1, "disagree": 0}, "mean_difference": -110.0, "mean_absolute_difference_as_percent_of_the_mean_size": 19.2, "mean_absolute_difference_in_changes_between_members_as_percent_of_their_mean_size": 255.4}, "LDA against r²SCAN+rVV10": {"on_each_member's_sign": {"agree": 2, "disagree": 0}, "on_each_pair's_order": {"agree": 1, "disagree": 0}, "mean_difference": -120.0, "mean_absolute_difference_as_percent_of_the_mean_size": 20.9, "mean_absolute_difference_in_changes_between_members_as_percent_of_their_mean_size": 251.8}, "HSE06 against r²SCAN+rVV10": {"on_each_member's_sign": {"agree": 2, "disagree": 0}, "on_each_pair's_order": {"agree": 1, "disagree": 0}, "mean_difference": -2.0, "mean_absolute_difference_as_percent_of_the_mean_size": 0.3, "mean_absolute_difference_in_changes_between_members_as_percent_of_their_mean_size": 3.6}}}, {"quantity": "the barrier to uniform reversal with the lattice held, in meV per cell", "methods_and_checks": ["Plane-wave PAW DFT in VASP, for free-standing layers with static nuclei, each in its method's own structure. Any values in HSE06 or the RPA are instead single points on the r²SCAN+rVV10 structures. Each layer's type of structure is assumed, and it may never have been made in that form. The layer has two puckered planes, in a rectangular cell of 4 atoms. Its polar shift is the metals' along x (armchair), against the chalcogens that they face across the layer. The barrier is the top of the path over the polar form, with that form's lattice held. A free lattice could instead turn its polar axis by way of the form with the shift along the diagonal, which lies far lower. Polarisations, energies and gaps weren't checked against measurements. r²SCAN+rVV10's polar displacements are 21% off those measured in bulk crystals."], "members": [{"member": "GeS", "r²SCAN+rVV10": 597.3, "r²SCAN": 678.17, "PBEsol": 92.61, "LDA": 73.29, "HSE06": 570.26}, {"member": "SiGeS₂ (Si and S above, Ge and S below)", "note": "In r²SCAN+rVV10, r²SCAN, PBEsol and LDA another form lies lower. Its own record lists a doubt.", "r²SCAN+rVV10": 914.32, "r²SCAN": 977.41, "PBEsol": 547.35, "LDA": 458.61, "HSE06": 924.4}], "agreement": {"margin": 0.5, "all methods": {"on_each_member's_sign": {"agree": 2, "disagree": 0}, "on_each_pair's_order": {"agree": 1, "disagree": 0}}, "r²SCAN against r²SCAN+rVV10": {"on_each_member's_sign": {"agree": 2, "disagree": 0}, "on_each_pair's_order": {"agree": 1, "disagree": 0}, "mean_difference": 72.0, "mean_absolute_difference_as_percent_of_the_mean_size": 9.5, "mean_absolute_difference_in_changes_between_members_as_percent_of_their_mean_size": 5.6}, "PBEsol against r²SCAN+rVV10": {"on_each_member's_sign": {"agree": 2, "disagree": 0}, "on_each_pair's_order": {"agree": 1, "disagree": 0}, "mean_difference": -436.0, "mean_absolute_difference_as_percent_of_the_mean_size": 57.7, "mean_absolute_difference_in_changes_between_members_as_percent_of_their_mean_size": 43.4}, "LDA against r²SCAN+rVV10": {"on_each_member's_sign": {"agree": 2, "disagree": 0}, "on_each_pair's_order": {"agree": 1, "disagree": 0}, "mean_difference": -490.0, "mean_absolute_difference_as_percent_of_the_mean_size": 64.8, "mean_absolute_difference_in_changes_between_members_as_percent_of_their_mean_size": 21.5}, "HSE06 against r²SCAN+rVV10": {"on_each_member's_sign": {"agree": 2, "disagree": 0}, "on_each_pair's_order": {"agree": 1, "disagree": 0}, "mean_difference": -8.48, "mean_absolute_difference_as_percent_of_the_mean_size": 2.5, "mean_absolute_difference_in_changes_between_members_as_percent_of_their_mean_size": 11.7}}}, {"quantity": "the energy with no polar shift over the polar form's, on that form's lattice, in meV per cell", "methods_and_checks": ["Plane-wave PAW DFT in VASP, for free-standing layers with static nuclei, each in its method's own structure. Any values in HSE06 or the RPA are instead single points on the r²SCAN+rVV10 structures. Each layer's type of structure is assumed, and it may never have been made in that form. The layer has two puckered planes, in a rectangular cell of 4 atoms. Its polar shift is the metals' along x (armchair), against the chalcogens that they face across the layer. The barrier is the top of the path over the polar form, with that form's lattice held. A free lattice could instead turn its polar axis by way of the form with the shift along the diagonal, which lies far lower. Polarisations, energies and gaps weren't checked against measurements. r²SCAN+rVV10's polar displacements are 21% off those measured in bulk crystals."], "members": [{"member": "GeS", "r²SCAN+rVV10": 871.5, "r²SCAN": 1006.83, "PBEsol": 99.54, "LDA": 80.82, "HSE06": 824.44}, {"member": "SiGeS₂ (Si and S above, Ge and S below)", "note": "In r²SCAN+rVV10, r²SCAN, PBEsol and LDA another form lies lower. Its own record lists a doubt.", "r²SCAN+rVV10": 1240.4, "r²SCAN": 1359.56, "PBEsol": 634.35, "LDA": 507.06, "HSE06": 1229.66}], "agreement": {"margin": 0.5, "all methods": {"on_each_member's_sign": {"agree": 2, "disagree": 0}, "on_each_pair's_order": {"agree": 1, "disagree": 0}}, "r²SCAN against r²SCAN+rVV10": {"on_each_member's_sign": {"agree": 2, "disagree": 0}, "on_each_pair's_order": {"agree": 1, "disagree": 0}, "mean_difference": 127.0, "mean_absolute_difference_as_percent_of_the_mean_size": 12.1, "mean_absolute_difference_in_changes_between_members_as_percent_of_their_mean_size": 4.4}, "PBEsol against r²SCAN+rVV10": {"on_each_member's_sign": {"agree": 2, "disagree": 0}, "on_each_pair's_order": {"agree": 1, "disagree": 0}, "mean_difference": -689.0, "mean_absolute_difference_as_percent_of_the_mean_size": 65.2, "mean_absolute_difference_in_changes_between_members_as_percent_of_their_mean_size": 45.0}, "LDA against r²SCAN+rVV10": {"on_each_member's_sign": {"agree": 2, "disagree": 0}, "on_each_pair's_order": {"agree": 1, "disagree": 0}, "mean_difference": -762.0, "mean_absolute_difference_as_percent_of_the_mean_size": 72.2, "mean_absolute_difference_in_changes_between_members_as_percent_of_their_mean_size": 15.5}, "HSE06 against r²SCAN+rVV10": {"on_each_member's_sign": {"agree": 2, "disagree": 0}, "on_each_pair's_order": {"agree": 1, "disagree": 0}, "mean_difference": -28.9, "mean_absolute_difference_as_percent_of_the_mean_size": 2.7, "mean_absolute_difference_in_changes_between_members_as_percent_of_their_mean_size": 9.8}}}, {"quantity": "the polar shift along x, in Å", "methods_and_checks": ["Plane-wave PAW DFT in VASP, for free-standing layers with static nuclei, each in its method's own structure. Any values in HSE06 or the RPA are instead single points on the r²SCAN+rVV10 structures. Each layer's type of structure is assumed, and it may never have been made in that form. The layer has two puckered planes, in a rectangular cell of 4 atoms. Its polar shift is the metals' along x (armchair), against the chalcogens that they face across the layer. The barrier is the top of the path over the polar form, with that form's lattice held. A free lattice could instead turn its polar axis by way of the form with the shift along the diagonal, which lies far lower. Polarisations, energies and gaps weren't checked against measurements. r²SCAN+rVV10's polar displacements are 21% off those measured in bulk crystals."], "members": [{"member": "GeS", "r²SCAN+rVV10": 0.688, "r²SCAN": 0.739, "PBEsol": 0.348, "LDA": 0.32}, {"member": "SiGeS₂ (Si and S above, Ge and S below)", "note": "In r²SCAN+rVV10, r²SCAN, PBEsol and LDA another form lies lower. Its own record lists a doubt.", "r²SCAN+rVV10": 0.781, "r²SCAN": 0.823, "PBEsol": 0.616, "LDA": 0.56}], "agreement": {"margin": 0.01, "all methods": {"on_each_member's_sign": {"agree": 2, "disagree": 0}, "on_each_pair's_order": {"agree": 1, "disagree": 0}}, "r²SCAN against r²SCAN+rVV10": {"on_each_member's_sign": {"agree": 2, "disagree": 0}, "on_each_pair's_order": {"agree": 1, "disagree": 0}, "mean_difference": 0.0465, "mean_absolute_difference_as_percent_of_the_mean_size": 6.3, "mean_absolute_difference_in_changes_between_members_as_percent_of_their_mean_size": 9.7}, "PBEsol against r²SCAN+rVV10": {"on_each_member's_sign": {"agree": 2, "disagree": 0}, "on_each_pair's_order": {"agree": 1, "disagree": 0}, "mean_difference": -0.253, "mean_absolute_difference_as_percent_of_the_mean_size": 34.4, "mean_absolute_difference_in_changes_between_members_as_percent_of_their_mean_size": 188.2}, "LDA against r²SCAN+rVV10": {"on_each_member's_sign": {"agree": 2, "disagree": 0}, "on_each_pair's_order": {"agree": 1, "disagree": 0}, "mean_difference": -0.294, "mean_absolute_difference_as_percent_of_the_mean_size": 40.1, "mean_absolute_difference_in_changes_between_members_as_percent_of_their_mean_size": 158.1}}}, {"quantity": "the gap, in eV", "methods_and_checks": ["Plane-wave PAW DFT in VASP, for free-standing layers with static nuclei, each in its method's own structure. Any values in HSE06 or the RPA are instead single points on the r²SCAN+rVV10 structures. Each layer's type of structure is assumed, and it may never have been made in that form. The layer has two puckered planes, in a rectangular cell of 4 atoms. Its polar shift is the metals' along x (armchair), against the chalcogens that they face across the layer. The barrier is the top of the path over the polar form, with that form's lattice held. A free lattice could instead turn its polar axis by way of the form with the shift along the diagonal, which lies far lower. Polarisations, energies and gaps weren't checked against measurements. r²SCAN+rVV10's polar displacements are 21% off those measured in bulk crystals."], "members": [{"member": "GeS", "r²SCAN+rVV10": 1.971, "r²SCAN": 2.055, "PBEsol": 1.246, "PBEsol with spin–orbit coupling": 1.213, "LDA": 1.165, "HSE06": 2.403}, {"member": "SiGeS₂ (Si and S above, Ge and S below)", "note": "In r²SCAN+rVV10, r²SCAN, PBEsol and LDA another form lies lower. Its own record lists a doubt.", "r²SCAN+rVV10": 1.716, "r²SCAN": 1.772, "PBEsol": 1.171, "PBEsol with spin–orbit coupling": 1.152, "LDA": 0.97, "HSE06": 2.172}], "agreement": {"margin": 0.02, "all methods": {"on_each_member's_sign": {"agree": 2, "disagree": 0}, "on_each_pair's_order": {"agree": 1, "disagree": 0}}, "r²SCAN against r²SCAN+rVV10": {"on_each_member's_sign": {"agree": 2, "disagree": 0}, "on_each_pair's_order": {"agree": 1, "disagree": 0}, "mean_difference": 0.07, "mean_absolute_difference_as_percent_of_the_mean_size": 3.8, "mean_absolute_difference_in_changes_between_members_as_percent_of_their_mean_size": 11.0}, "PBEsol against r²SCAN+rVV10": {"on_each_member's_sign": {"agree": 2, "disagree": 0}, "on_each_pair's_order": {"agree": 1, "disagree": 0}, "mean_difference": -0.635, "mean_absolute_difference_as_percent_of_the_mean_size": 34.4, "mean_absolute_difference_in_changes_between_members_as_percent_of_their_mean_size": 70.6}, "PBEsol with spin–orbit coupling against r²SCAN+rVV10": {"on_each_member's_sign": {"agree": 2, "disagree": 0}, "on_each_pair's_order": {"agree": 1, "disagree": 0}, "mean_difference": -0.661, "mean_absolute_difference_as_percent_of_the_mean_size": 35.9, "mean_absolute_difference_in_changes_between_members_as_percent_of_their_mean_size": 76.1}, "LDA against r²SCAN+rVV10": {"on_each_member's_sign": {"agree": 2, "disagree": 0}, "on_each_pair's_order": {"agree": 1, "disagree": 0}, "mean_difference": -0.776, "mean_absolute_difference_as_percent_of_the_mean_size": 42.1, "mean_absolute_difference_in_changes_between_members_as_percent_of_their_mean_size": 23.5}, "HSE06 against r²SCAN+rVV10": {"on_each_member's_sign": {"agree": 2, "disagree": 0}, "on_each_pair's_order": {"agree": 1, "disagree": 0}, "mean_difference": 0.444, "mean_absolute_difference_as_percent_of_the_mean_size": 24.1, "mean_absolute_difference_in_changes_between_members_as_percent_of_their_mean_size": 9.4}}}]}